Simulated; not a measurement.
{"material": "Ni₂Ge on InP(001)", "family": "semiconductors under one contact", "design": {"semiconductor": "InP", "face": "(001)", "contact": "Ni2Ge"}, "name": "Ni₂Ge on InP(001)", "semiconductor": "InP", "semiconductor_face": "(001)", "contact": "Ni2Ge", "contact_structure": "Co₂Si type", "contact_space_group": "Pnma", "spin": "none, so any magnetic order is left out", "terminating_element": null, "segregated_element": null, "method": "Periodic cells of alternating semiconductor and contact, each with two interfaces and its own orientation of the contact, which takes the strain. The learned potential PET-MAD chose each cell's endings and arrangement. Our DFT code then relaxed all but the semiconductor's middle in r²SCAN (PAW, 480 eV). A barrier joins r²SCAN's Fermi level to the bulk's HSE06 band edges through the electrostatic potential in that middle, with spin–orbit coupling in the valence edge. It and the interface energy are means of the cell's two interfaces. The interface energy is against the bulk semiconductor and the strained contact, whose strain energy is the learned potential's, at the chemical potentials given, which are in the middle of any range that is left free, and against the pure element for any added atoms. That with no reservoir has each cell at the potentials that favour it least, of those that the two crystals allow. A relaxation has settled once its forces are under 0.12 eV/Å and the next step promises under 0.03 eV, or once they are under 0.35 eV/Å and two steps have gained under 0.03 eV.", "check_against_measurements": {"summary": "The calculated electron barriers were compared with 84 published values, for cleanly laid metals and a few silicides on 16 semiconductors, and their difference between two semiconductors under one contact was 0.42 eV off (root mean square), or 0.38 eV without two partly finished cases. Diamond, SiC, GaN and ZnO were then set aside, as their barriers had been 0.6 to 1.2 eV off in separate checks of changing the contact, and on the other eleven it was 0.30 eV off, against 0.58 eV for predicting none, with barriers that were 0.16 eV too low on average, and nearly 0.4 eV on ZnS, ZnTe and CdTe. The difference between two contacts on one III–V crystal was worse than predicting none, and so was that between two nitrides or other such compounds on Si or Ge. On Ge, counting a later comparison, six of the seven contacts that were calculated under 0.35 eV measure 0.49 to 0.60. The ordered alloys, InAs, GaSb, AlSb, AlP, BP, BAs, BeTe, CdSe, the polar faces of CdS, compound contacts on any of these but Si and Ge, hole barriers, interface energies and the effect of changing the face are unchecked.", "properties": {"electron barrier": {"bar": "missed, with an error in a change of 0.42 eV, against a bar of 0.40 and 1.50 for predicting no change, once two partly finished cases are counted", "least_change_taken_as_resolved": "0.45 eV"}}, "failed": {"a barrier's change between two contacts on one III–V crystal": "an error in a change of 0.22 eV, against a bar of 0.40 and 0.17 for predicting no change", "a barrier's change between two nitrides or other such compounds on Si or Ge": "an error in a change of 0.36 eV, against a bar of 0.40 and 0.26 for predicting no change"}}, "notes": ["with one cell, the barrier is that of the arrangement found, and another search could give a different one", "every interface is clean and at 0 K; the search lets the outer 3 to 4 Å of each crystal mix, which for a reactive metal can take up most or all of the contact, as that may be only 11 Å thick", "the search is short and can miss the lowest arrangement, and the barriers have no image lowering or band bending", "the k-mesh is shifted to leave out the zone's centre, so states at a band's very edge aren't sampled; a negative barrier means that the Fermi level lies in the band, and its size is rough", "VASP supplied the band edges' small steps from the k-mesh to the true extrema, and the spin–orbit shift"], "electron_barrier_eV": 0.44, "hole_barrier_eV": 0.9, "hse06_band_gap_eV": 1.34, "interface_energy_J_per_m2": 0.77, "interface_energy_with_no_reservoir_J_per_m2": 0.84, "values_are": "means over the cells", "cells_without_a_result": 0, "barrier_standard_error_eV": 0.21, "barrier_standard_error_is": "from the difference between a cell's two interfaces", "chemical_potentials_against_the_elements_eV": {"In": -0.38, "P": -0.38, "Ni": -0.19, "Ge": -0.39}, "cells": [{"contact_face": "(010)", "contact_strains_percent": [0.4, -5.2], "area_angstrom2": 104.6, "formula": "Ge42In48Ni85P50", "electron_barrier_eV": 0.44, "hole_barrier_eV": 0.9, "interface_energy_J_per_m2": 0.77, "rough_electron_barriers_at_the_semiconductors_upper_and_lower_faces_from_the_field_in_its_middle_eV": [0.23, 0.65], "k_mesh": [4, 2, 1], "largest_force_eV_per_angstrom": 0.052, "relaxation_settled": true, "thickest_mixed_layer_angstrom": 0.0, "contact_atoms": 127, "contact_atoms_over_3.6_angstrom_from_the_semiconductors": 86, "structure_from_the_learned_potential": {"lattice_angstrom": [[8.349, 0.0, 0.0], [0.0, 12.523, 0.0], [-1.962, -0.248, 38.196]], "species": ["Ni", "Ni", "Ni", "Ni", "Ni", "Ni", "Ni", "Ni", "Ni", "Ni", "Ge", "Ge", "Ge", "Ge", "Ni", "Ge", "Ge", "Ni", "Ni", "Ni", "Ni", "Ge", "Ge", "Ni", "Ni", "Ge", "Ge", "Ni", "Ni", "Ge", "Ge", "Ni", "Ni", "Ni", "Ni", "Ni", "P", "P", "In", "In", "In", "In", "In", "In", "P", "P", "P", "P", "P", "P", "In", "In", "In", "In", "In", "In", "P", "P", "P", "P", "P", "P", "In", "In", "In", "In", "In", "In", "P", "P", "P", "P", "P", "P", "In", "In", "In", "In", "In", "In", "P", "P", "P", "P", "P", "P", "In", "In", "In", "In", "In", "In", "P", "P", "P", "P", "P", "P", "In", "In", "In", "In", "In", "In", "P", "P", "P", "P", "P", "P", "In", "In", "In", "In", "In", "In", "P", "P", "P", "P", "P", "P", "In", "In", "In", "In", "In", "In", "P", "P", "P", "P", "P", "Ni", "P", "Ni", "Ni", "Ni", "Ni", "Ni", "Ni", "Ge", "Ni", "Ge", "Ni", "Ge", "Ni", "Ge", "Ge", "Ni", "Ni", "Ge", "Ni", "Ni", "Ge", "Ni", "Ge", "Ni", "Ni", "Ge", "Ge", "Ge", "Ge", "Ni", "Ni", "Ni", "Ni", "Ni", "Ni", "Ni", "Ni", "Ni", "Ni", "Ni", "Ge", "Ge", "Ge", "Ni", "Ni", "Ni", "Ni", "Ni", "Ni", "Ni", "Ni", "Ni", "Ge", "Ge", "Ge", "Ni", "Ni", "Ni", "Ni", "Ni", "Ni", "Ge", "Ge", "Ge", "Ni", "Ni", "Ni", "Ni", "Ni", "Ni", "Ge", "Ge", "Ge", "Ni", "Ni", "Ni", "Ge", "Ge", "Ge", "Ni", "Ni", "Ni", "Ni", "Ni", "Ni", "Ni", "Ni", "Ni", "Ge", "Ge", "Ge"], "cartesian_positions_angstrom": [[5.91, 11.924, -14.991], [0.342, 7.723, -14.858], [2.6, 0.297, -14.965], [3.072, 3.61, -14.92], [8.094, 4.594, -14.867], [5.334, 8.719, -14.816], [4.05, 6.386, -14.846], [0.004, 0.291, -14.809], [6.845, 2.247, -14.824], [1.217, 10.56, -14.677], [4.491, 1.699, -14.732], [3.898, 10.708, -14.667], [1.718, 5.778, -14.647], [6.648, 6.585, -14.672], [5.509, 4.32, -14.674], [7.288, 9.982, -14.498], [1.052, 2.432, -14.644], [2.772, 8.546, -14.567], [4.296, 12.494, -13.121], [6.971, 8.228, -12.916], [1.378, 4.101, -12.957], [6.787, 0.049, -12.918], [1.505, 12.401, -12.921], [2.798, 2.01, -12.834], [5.571, 10.374, -12.739], [1.08, 8.479, -12.742], [7.199, 4.003, -12.788], [5.489, 5.932, -12.715], [2.75, 6.623, -12.704], [3.774, 4.348, -12.746], [4.506, 8.155, -12.651], [0.014, 6.187, -12.601], [2.745, 10.304, -12.571], [5.592, 2.219, -12.609], [8.298, 1.793, -12.436], [0.03, 10.606, -12.317], [4.189, 11.3, -11.203], [4.154, 1.195, -11.238], [6.69, 6.353, -10.509], [1.653, 6.165, -10.47], [1.62, 2.083, -10.414], [6.704, 10.429, -10.319], [1.639, 10.456, -10.18], [6.69, 2.048, -10.231], [6.339, 4.248, -8.933], [2.053, 4.153, -8.924], [2.019, 8.262, -8.896], [6.3, 8.328, -8.893], [1.968, 0.054, -8.785], [6.374, 12.492, -8.765], [4.167, 12.53, -7.45], [4.202, 4.174, -7.479], [4.153, 8.338, -7.454], [0.003, 12.531, -7.216], [0.01, 4.192, -7.374], [-0.009, 8.323, -7.351], [4.179, 2.098, -5.941], [4.175, 6.25, -5.946], [4.171, 10.429, -5.942], [0.001, 2.138, -5.856], [0.002, 6.252, -5.878], [0.002, 10.392, -5.858], [6.262, 10.436, -4.428], [6.262, 2.087, -4.428], [6.262, 6.262, -4.428], [2.087, 10.436, -4.428], [2.087, 2.087, -4.428], [2.087, 6.262, -4.428], [6.262, 0.0, -2.952], [6.262, 4.174, -2.952], [6.262, 8.349, -2.952], [2.087, 0.0, -2.952], [2.087, 4.174, -2.952], [2.087, 8.349, -2.952], [0.0, 8.349, -1.476], [0.0, 12.524, -1.476], [0.0, 4.174, -1.476], [4.174, 8.349, -1.476], [4.174, 12.524, -1.476], [4.174, 4.174, -1.476], [0.0, 10.436, 0.0], [0.0, 2.087, 0.0], [0.0, 6.262, 0.0], [4.174, 10.436, 0.0], [4.174, 2.087, 0.0], [4.174, 6.262, 0.0], [2.087, 6.262, 1.476], [2.087, 10.436, 1.476], [2.087, 2.087, 1.476], [6.262, 6.262, 1.476], [6.262, 10.436, 1.476], [6.262, 2.087, 1.476], [2.087, 8.349, 2.952], [2.087, 0.0, 2.952], [2.087, 4.174, 2.952], [6.262, 8.349, 2.952], [6.262, 0.0, 2.952], [6.262, 4.174, 2.952], [4.174, 4.174, 4.428], [4.174, 8.349, 4.428], [4.174, 12.524, 4.428], [0.0, 4.174, 4.428], [0.0, 8.349, 4.428], [0.0, 0.0, 4.428], [4.169, 6.271, 5.963], [4.168, 10.417, 5.938], [4.078, 2.092, 5.873], [0.042, 6.258, 5.925], [0.058, 10.428, 5.894], [0.008, 2.098, 5.886], [6.205, 2.112, 7.22], [6.306, 6.292, 7.393], [6.314, 10.375, 7.32], [2.048, 2.133, 7.426], [2.082, 6.245, 7.484], [2.087, 10.408, 7.455], [6.287, 0.015, 8.642], [6.12, 4.129, 8.723], [2.077, 0.025, 8.871], [6.53, 8.38, 8.889], [2.101, 8.322, 9.024], [2.029, 4.167, 9.047], [4.365, 8.378, 10.184], [4.312, 0.215, 10.154], [8.125, 3.894, 10.263], [8.255, 0.292, 10.254], [4.192, 3.935, 10.492], [0.119, 8.352, 10.734], [7.186, 5.974, 11.683], [4.938, 6.327, 11.745], [4.432, 10.28, 11.911], [7.808, 10.99, 12.068], [7.195, 2.032, 12.062], [4.784, 2.012, 12.122], [2.535, 1.678, 12.115], [3.477, 12.208, 12.446], [7.593, 4.167, 12.884], [4.667, 8.184, 13.0], [0.618, 9.416, 13.091], [6.029, 10.619, 13.364], [0.258, 6.812, 13.17], [1.41, 11.854, 13.332], [3.692, 5.68, 13.456], [1.509, 4.698, 13.438], [7.512, 0.252, 13.518], [2.368, 7.829, 13.554], [0.722, 2.205, 13.444], [5.238, 3.778, 13.685], [6.974, 8.494, 13.813], [3.247, 10.104, 13.761], [3.053, 3.026, 13.757], [5.157, 0.45, 13.781], [6.208, 6.137, 13.824], [1.959, 6.156, 15.396], [7.552, 1.913, 15.305], [0.676, 8.247, 15.45], [7.963, 5.76, 15.458], [7.467, 10.224, 15.611], [3.512, 12.099, 15.395], [5.037, 10.065, 15.59], [4.634, 6.463, 15.553], [2.316, 1.698, 15.537], [1.722, 10.374, 15.523], [0.733, -0.013, 15.522], [4.704, 2.04, 15.558], [0.886, 3.684, 15.547], [3.348, 8.425, 15.645], [6.491, 3.963, 15.6], [3.588, 4.345, 15.767], [6.173, -0.148, 15.722], [6.619, 7.637, 15.894], [2.259, 12.475, 17.574], [5.02, 8.322, 17.65], [7.874, 4.1, 17.666], [2.015, 8.142, 17.535], [5.037, 3.757, 17.505], [7.727, 12.213, 17.464], [3.337, 10.219, 17.505], [6.093, 5.889, 17.571], [0.611, 1.822, 17.415], [0.181, 6.709, 17.561], [3.0, 2.598, 17.596], [5.794, 10.855, 17.698], [0.786, 10.363, 17.637], [3.481, 6.318, 17.554], [6.448, 1.887, 17.409], [7.385, 8.863, 17.665], [1.84, 4.683, 17.504], [4.578, 0.43, 17.441], [0.773, 8.518, 19.583], [3.598, 4.342, 19.47], [6.376, 0.173, 19.456], [3.28, 8.274, 19.493], [6.109, 4.12, 19.523], [0.528, -0.031, 19.442], [5.062, 9.768, 19.606], [7.857, 5.637, 19.535], [2.323, 1.432, 19.478], [4.006, 11.913, 19.446], [6.737, 7.732, 19.59], [1.237, 3.541, 19.482], [1.825, 6.166, 19.546], [4.675, 1.994, 19.455], [7.407, 10.36, 19.64], [2.036, 10.662, 19.529], [4.793, 6.463, 19.464], [7.612, 2.288, 19.405], [2.349, 12.443, 21.362], [5.07, 8.234, 21.512], [7.876, 4.095, 21.428], [2.138, 7.938, 21.503], [4.908, 3.792, 21.464], [7.672, 12.154, 21.398], [3.353, 10.069, 21.375], [6.147, 5.94, 21.381], [0.599, 1.763, 21.339], [0.173, 6.687, 21.546], [2.985, 2.502, 21.451], [5.77, 10.769, 21.628], [0.84, 10.339, 21.506], [3.661, 6.097, 21.428], [6.462, 1.982, 21.401], [7.441, 8.811, 21.563], [1.883, 4.616, 21.459], [4.714, 0.449, 21.423]]}, "structure_relaxed_in_r2scan": {"lattice_angstrom": [[8.349, 0.0, 0.0], [0.0, 12.523, 0.0], [-1.956, -0.264, 38.209]], "species": ["Ni", "Ni", "Ni", "Ni", "Ni", "Ni", "Ni", "Ni", "Ni", "Ni", "Ge", "Ge", "Ge", "Ge", "Ni", "Ge", "Ge", "Ni", "Ni", "Ni", "Ni", "Ge", "Ge", "Ni", "Ni", "Ge", "Ge", "Ni", "Ni", "Ge", "Ge", "Ni", "Ni", "Ni", "Ni", "Ni", "P", "P", "In", "In", "In", "In", "In", "In", "P", "P", "P", "P", "P", "P", "In", "In", "In", "In", "In", "In", "P", "P", "P", "P", "P", "P", "In", "In", "In", "In", "In", "In", "P", "P", "P", "P", "P", "P", "In", "In", "In", "In", "In", "In", "P", "P", "P", "P", "P", "P", "In", "In", "In", "In", "In", "In", "P", "P", "P", "P", "P", "P", "In", "In", "In", "In", "In", "In", "P", "P", "P", "P", "P", "P", "In", "In", "In", "In", "In", "In", "P", "P", "P", "P", "P", "P", "In", "In", "In", "In", "In", "In", "P", "P", "P", "P", "P", "Ni", "P", "Ni", "Ni", "Ni", "Ni", "Ni", "Ni", "Ge", "Ni", "Ge", "Ni", "Ge", "Ni", "Ge", "Ge", "Ni", "Ni", "Ge", "Ni", "Ni", "Ge", "Ni", "Ge", "Ni", "Ni", "Ge", "Ge", "Ge", "Ge", "Ni", "Ni", "Ni", "Ni", "Ni", "Ni", "Ni", "Ni", "Ni", "Ni", "Ni", "Ge", "Ge", "Ge", "Ni", "Ni", "Ni", "Ni", "Ni", "Ni", "Ni", "Ni", "Ni", "Ge", "Ge", "Ge", "Ni", "Ni", "Ni", "Ni", "Ni", "Ni", "Ge", "Ge", "Ge", "Ni", "Ni", "Ni", "Ni", "Ni", "Ni", "Ge", "Ge", "Ge", "Ni", "Ni", "Ni", "Ge", "Ge", "Ge", "Ni", "Ni", "Ni", "Ni", "Ni", "Ni", "Ni", "Ni", "Ni", "Ge", "Ge", "Ge"], "cartesian_positions_angstrom": [[5.891, 11.902, -15.008], [0.305, 7.689, -14.89], [2.593, 0.365, -15.0], [3.049, 3.597, -14.957], [8.115, 4.66, -14.887], [5.339, 8.77, -14.833], [4.062, 6.383, -14.853], [-0.002, 0.286, -14.798], [6.86, 2.256, -14.807], [1.238, 10.555, -14.685], [4.51, 1.715, -14.72], [3.855, 10.713, -14.691], [1.746, 5.811, -14.614], [6.607, 6.588, -14.664], [5.512, 4.324, -14.668], [7.308, 9.994, -14.492], [1.035, 2.441, -14.637], [2.769, 8.51, -14.561], [4.241, 12.49, -13.114], [6.961, 8.234, -12.927], [1.379, 4.112, -12.964], [6.772, 0.053, -12.946], [1.536, 12.379, -12.956], [2.813, 2.021, -12.827], [5.57, 10.401, -12.728], [1.08, 8.461, -12.784], [7.209, 3.996, -12.832], [5.452, 5.941, -12.693], [2.796, 6.588, -12.658], [3.796, 4.318, -12.786], [4.493, 8.181, -12.681], [0.016, 6.195, -12.58], [2.767, 10.254, -12.571], [5.602, 2.201, -12.594], [8.296, 1.771, -12.444], [0.057, 10.597, -12.327], [4.187, 11.294, -11.189], [4.157, 1.199, -11.219], [6.694, 6.366, -10.507], [1.641, 6.16, -10.454], [1.626, 2.092, -10.429], [6.719, 10.416, -10.338], [1.656, 10.462, -10.187], [6.698, 2.045, -10.23], [6.326, 4.251, -8.943], [2.045, 4.146, -8.909], [2.025, 8.264, -8.9], [6.298, 8.335, -8.884], [1.965, 0.063, -8.784], [6.375, 12.481, -8.77], [4.166, 12.528, -7.454], [4.203, 4.172, -7.473], [4.153, 8.336, -7.448], [0.002, 12.53, -7.216], [-0.004, 4.193, -7.374], [-0.003, 8.32, -7.352], [4.179, 2.094, -5.941], [4.174, 6.249, -5.94], [4.169, 10.432, -5.942], [-0.003, 2.137, -5.853], [0.0, 6.252, -5.874], [0.002, 10.394, -5.855], [6.262, 10.436, -4.428], [6.262, 2.087, -4.428], [6.262, 6.262, -4.428], [2.087, 10.436, -4.428], [2.087, 2.087, -4.428], [2.087, 6.262, -4.428], [6.262, 0.0, -2.952], [6.262, 4.174, -2.952], [6.262, 8.349, -2.952], [2.087, 0.0, -2.952], [2.087, 4.174, -2.952], [2.087, 8.349, -2.952], [0.0, 8.349, -1.476], [0.0, 12.524, -1.476], [0.0, 4.174, -1.476], [4.174, 8.349, -1.476], [4.174, 12.524, -1.476], [4.174, 4.174, -1.476], [0.0, 10.436, 0.0], [0.0, 2.087, 0.0], [0.0, 6.262, 0.0], [4.174, 10.436, 0.0], [4.174, 2.087, 0.0], [4.174, 6.262, 0.0], [2.087, 6.262, 1.476], [2.087, 10.436, 1.476], [2.087, 2.087, 1.476], [6.262, 6.262, 1.476], [6.262, 10.436, 1.476], [6.262, 2.087, 1.476], [2.087, 8.349, 2.952], [2.087, 0.0, 2.952], [2.087, 4.174, 2.952], [6.262, 8.349, 2.952], [6.262, 0.0, 2.952], [6.262, 4.174, 2.952], [4.174, 4.174, 4.428], [4.174, 8.349, 4.428], [4.174, 12.524, 4.428], [0.0, 4.174, 4.428], [0.0, 8.349, 4.428], [0.0, 0.0, 4.428], [4.174, 6.271, 5.958], [4.166, 10.421, 5.933], [4.075, 2.091, 5.871], [0.042, 6.26, 5.917], [0.045, 10.431, 5.895], [-0.001, 2.096, 5.881], [6.202, 2.098, 7.229], [6.311, 6.301, 7.397], [6.303, 10.383, 7.336], [2.036, 2.134, 7.419], [2.083, 6.244, 7.475], [2.083, 10.409, 7.445], [6.245, 0.015, 8.685], [6.123, 4.131, 8.715], [2.034, 0.029, 8.864], [6.54, 8.386, 8.906], [2.113, 8.326, 9.009], [2.018, 4.166, 9.04], [4.369, 8.373, 10.182], [4.238, 0.283, 10.17], [8.118, 3.902, 10.265], [8.228, 0.264, 10.269], [4.197, 3.884, 10.447], [0.14, 8.311, 10.736], [7.204, 5.979, 11.659], [4.95, 6.297, 11.741], [4.441, 10.269, 11.915], [7.818, 10.989, 12.087], [7.156, 2.031, 12.075], [4.746, 2.039, 12.123], [2.515, 1.645, 12.16], [3.504, 12.19, 12.493], [7.526, 4.156, 12.866], [4.671, 8.175, 12.913], [0.675, 9.378, 13.03], [6.011, 10.644, 13.368], [0.275, 6.781, 13.178], [1.431, 11.824, 13.363], [3.682, 5.673, 13.47], [1.506, 4.685, 13.413], [7.562, 0.277, 13.504], [2.398, 7.807, 13.59], [0.708, 2.282, 13.398], [5.214, 3.794, 13.724], [7.006, 8.527, 13.823], [3.28, 10.057, 13.786], [3.04, 3.003, 13.818], [5.205, 0.478, 13.779], [6.209, 6.168, 13.77], [1.945, 6.139, 15.408], [7.586, 1.913, 15.317], [0.705, 8.259, 15.418], [7.96, 5.737, 15.468], [7.438, 10.201, 15.648], [3.517, 12.09, 15.356], [5.037, 10.09, 15.604], [4.647, 6.497, 15.535], [2.295, 1.651, 15.574], [1.733, 10.372, 15.56], [0.71, -0.058, 15.556], [4.685, 2.01, 15.578], [0.929, 3.677, 15.552], [3.343, 8.433, 15.703], [6.496, 3.941, 15.613], [3.635, 4.364, 15.763], [6.208, -0.134, 15.722], [6.647, 7.622, 15.885], [2.293, 12.508, 17.581], [5.048, 8.326, 17.642], [7.893, 4.121, 17.67], [1.992, 8.129, 17.56], [5.023, 3.732, 17.52], [7.714, 12.219, 17.5], [3.336, 10.219, 17.512], [6.058, 5.855, 17.537], [0.601, 1.823, 17.417], [0.154, 6.714, 17.572], [2.981, 2.623, 17.594], [5.797, 10.852, 17.714], [0.786, 10.392, 17.662], [3.486, 6.326, 17.54], [6.456, 1.897, 17.421], [7.405, 8.872, 17.65], [1.844, 4.697, 17.505], [4.604, 0.409, 17.444], [0.792, 8.547, 19.617], [3.615, 4.373, 19.498], [6.399, 0.208, 19.485], [3.284, 8.244, 19.511], [6.109, 4.09, 19.529], [0.545, -0.062, 19.472], [5.045, 9.759, 19.602], [7.831, 5.638, 19.53], [2.311, 1.438, 19.477], [4.025, 11.915, 19.477], [6.745, 7.755, 19.576], [1.242, 3.551, 19.488], [1.793, 6.15, 19.529], [4.642, 1.974, 19.446], [7.379, 10.346, 19.645], [2.059, 10.668, 19.524], [4.807, 6.468, 19.444], [7.614, 2.299, 19.408], [2.374, 12.471, 21.371], [5.097, 8.256, 21.501], [7.896, 4.124, 21.42], [2.127, 7.941, 21.53], [4.903, 3.808, 21.488], [7.643, 12.17, 21.414], [3.327, 10.052, 21.363], [6.133, 5.932, 21.337], [0.592, 1.755, 21.303], [0.19, 6.651, 21.546], [3.006, 2.479, 21.459], [5.764, 10.752, 21.627], [0.824, 10.402, 21.478], [3.658, 6.141, 21.412], [6.46, 2.036, 21.411], [7.472, 8.799, 21.584], [1.908, 4.614, 21.47], [4.74, 0.464, 21.449]]}}], "notes_on_the_results": {"notes": ["the search could add or remove atoms at the chemical potentials given, as if from a reservoir, and the interface energy includes what that gained; had the two crystals been their only source, with pure elements left over, the same cells would give 0.84 J/m², or less if those elements reacted in turn"]}, "run_times": ["structure search with the learned potential PET-MAD (225 atoms): 1,746 s on 16 vCPUs (AMD EPYC).", "r²SCAN relaxation in our DFT code (225 atoms): 161 s on 60 vCPUs (Intel Xeon).", "r²SCAN single point in our DFT code (225 atoms): 805 s on 60 vCPUs (Intel Xeon)."]}